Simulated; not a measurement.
{"formula": "RbKNa2I4", "space_group": "P2/m", "property": "effective masses", "method": {"name": "r²SCAN+rVV10 without spin–orbit coupling or phonons, as the bare bands' conductivity masses, averaged over each edge's carriers at 300 K", "program": "The DFT code and BoltzTraP2 26.3.1", "known_error": "In our tests against HSE06 with spin–orbit coupling, r²SCAN's mean masses were 8% off for the electrons of 12 semiconductors and 13% off for the holes of nine, which were mostly too light."}, "notes": ["A carrier's mass is the harmonic mean over directions.", "The distance to the next band is the least at one k-point, among the states within 0.1 eV of the edge.", "Spin–orbit coupling on its heavy atoms can change the masses markedly.", "The remaining notes are on the crystal's structure and ground state.", "The gap of a halide in r²SCAN+rVV10 is typically 25 to 35% too narrow, by our tests.", "With spin–orbit coupling a gap in r²SCAN+rVV10 is usually too narrow, so it needn't be nearer the real one than the gap without."], "structure": {"cell": {"a": 8.238, "b": 4.749, "c": 8.414, "beta": 109}, "sites": [["Rb", "1a", 0, 0, 0], ["K", "1e", 0.5, 0.5, 0], ["Na", "1f", 0, 0.5, 0.5], ["Na", "1g", 0.5, 0, 0.5], ["I", "2m", 0.2459, 0, 0.7221], ["I", "2n", 0.2659, 0.5, 0.282]], "relaxed_in": "r²SCAN+rVV10", "starting_structure": "a calculated one from the Alexandria database"}, "values": {"electron_mass_mₑ": 0.32, "electron_masses_by_direction_mₑ": {"at 2° from the normal to the ab plane": 0.31, "across that direction": 0.32}, "electron_density_of_states_mass_mₑ": 0.31, "effective_density_of_conduction_states_at_300_K_per_cm3": 4.4e+18, "conduction_bottom_at": "Γ", "distance_to_the_next_conduction_band_eV": 0.86, "hole_mass_mₑ": 2.5, "hole_masses_by_direction_mₑ": {"at 6° from the normal to the bc plane": 2.5, "along b": 2.5, "at 6° from c": 2.6}, "hole_density_of_states_mass_mₑ": 4.5, "effective_density_of_valence_states_at_300_K_per_cm3": 2.4e+20, "valence_top_at": "Γ", "distance_to_the_next_valence_band_eV": 0.0}, "ground_state": {"method": "r²SCAN+rVV10", "program": "dft", "energy_above_hull_meV_per_atom": 16, "magnetic_order": "none"}, "notes_on_the_results": {"notes": ["Two bands meet at the valence top, to within 5 meV."]}, "run_times": {"this_property": ["r²SCAN+rVV10 single point with band energies, 6 runs (8 atoms, 32 k-points): from 4 s (bands at 124 k-points) to 20 s (bands at 320 k-points) on 16 vCPUs, summing to 75 s.", "BoltzTraP2, band interpolation and Boltzmann transport (8 atoms, 8 bands, 686 irreducible k-points): 20 s on 4 vCPUs (Intel Xeon).", "Together these used 21 vCPU-minutes."]}}